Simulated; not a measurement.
{"formula": "C10H8N4O14SYb2", "space_group": "C2/c", "property": "electric field gradients and quadrupole couplings", "method": {"name": "r²SCAN+rVV10", "program": "dft", "known_error": "In our tests on 74 crystals, none a known magnet or with a U, 83 quadrupole couplings lay typically 10% from the measured ones, but small ones can be far off, and in four salts with nearly degenerate d orbitals Fe's Mössbauer splittings were mostly 1.6 to 3 times too large."}, "notes": ["The gradients are for atoms at rest. Vzz is the tensor's principal value of largest size. A coupling is the size of eQVzz/h, for the isotope's tabulated quadrupole moment Q (Stone, IAEA, INDC(NDS)-0833, 2021). A site's number counts its element's sites in the structure's order.", "Spin–orbit coupling is left out, which can move the gradients at and beside Yb. In our tests it moved some heavy elements' by next to nothing, and Bi's in Bi₂Se₃ by over half.", "The gradients are those of the magnetic state, whose order, uneven filling of the orbitals or slight distortion can give a site a gradient or an asymmetry that the structure's symmetry forbids. Where it makes a site's atoms differ, the largest is given. An NQR line leaves out the hyperfine field of that order, which would split it.", "Our tests had no ²H, and no ¹⁴N in a molecule. Where water or a CH₃, NH₃ or NH₄ group turns, a measured coupling is an average, and can be far smaller.", "The remaining notes are on the crystal's structure and ground state.", "r²SCAN binds trivalent Yb too weakly, by about 0.6 eV for each Yb atom beyond its usual error, and divalent YbCl₂ by 0.4, in our tests against measurement. It also puts Yb's filled 4f levels too high, which narrows the gap of a compound of divalent Yb or closes it.", "Beside the open 4f shell of trivalent Ce, Eu or Yb, the gap in r²SCAN+rVV10 usually opens at the 4f levels, and was 4 to 8 times too narrow in our tests on five oxides.", "r²SCAN+rVV10 can choose the wrong magnetic order, or give one to a crystal that really has none."], "caution": "Some of these results are doubtful; see the notes after them.", "values": {"sites": {"Yb": {"Vzz_1e21_V_per_m2": null}, "C1": {"Vzz_1e21_V_per_m2": -2.44, "asymmetry": 0.28}, "C2": {"Vzz_1e21_V_per_m2": -1.96, "asymmetry": 0.49}, "C3": {"Vzz_1e21_V_per_m2": -1.46, "asymmetry": 0.24}, "C4": {"Vzz_1e21_V_per_m2": 3.22, "asymmetry": 0.21}, "C5": {"Vzz_1e21_V_per_m2": 3.52, "asymmetry": 0.32}, "O1": {"Vzz_1e21_V_per_m2": 12.5, "asymmetry": 0.14, "isotope": "17O", "quadrupole_coupling_size_MHz": 7.71, "highest_NQR_line_MHz": 2.3}, "O2": {"Vzz_1e21_V_per_m2": 12.9, "asymmetry": 0.11, "isotope": "17O", "quadrupole_coupling_size_MHz": 7.97, "highest_NQR_line_MHz": 2.38}, "O3": {"Vzz_1e21_V_per_m2": -13.0, "asymmetry": 0.72, "isotope": "17O", "quadrupole_coupling_size_MHz": 8.04, "highest_NQR_line_MHz": 2.23}, "O4": {"Vzz_1e21_V_per_m2": -12.7, "asymmetry": 0.69, "isotope": "17O", "quadrupole_coupling_size_MHz": 7.88, "highest_NQR_line_MHz": 2.19}, "O5": {"Vzz_1e21_V_per_m2": -10.6, "asymmetry": 0.93, "isotope": "17O", "quadrupole_coupling_size_MHz": 6.57, "highest_NQR_line_MHz": 1.76}, "O6": {"Vzz_1e21_V_per_m2": -13.1, "asymmetry": 0.58, "isotope": "17O", "quadrupole_coupling_size_MHz": 8.09, "highest_NQR_line_MHz": 2.29}, "O7": {"Vzz_1e21_V_per_m2": -12.9, "asymmetry": 0.8, "isotope": "17O", "quadrupole_coupling_size_MHz": 8.0, "highest_NQR_line_MHz": 2.19}, "N1": {"Vzz_1e21_V_per_m2": -3.64, "asymmetry": 0.56, "Vzz_axis": "at 88° to the line to its nearest atom, an H", "isotope": "14N", "quadrupole_coupling_size_MHz": 1.8, "highest_NQR_line_MHz": 1.6}, "N2": {"Vzz_1e21_V_per_m2": -6.48, "asymmetry": 0.21, "Vzz_axis": "at 51° to its shortest bond (to C)", "isotope": "14N", "quadrupole_coupling_size_MHz": 3.2, "highest_NQR_line_MHz": 2.56}, "H1": {"Vzz_1e21_V_per_m2": 2.77, "asymmetry": 0.09, "isotope": "2H", "quadrupole_coupling_size_MHz": 0.192, "highest_NQR_line_MHz": 0.148}, "H2": {"Vzz_1e21_V_per_m2": 3.15, "asymmetry": 0.14, "isotope": "2H", "quadrupole_coupling_size_MHz": 0.218, "highest_NQR_line_MHz": 0.171}, "H3": {"Vzz_1e21_V_per_m2": 3.96, "asymmetry": 0.1, "isotope": "2H", "quadrupole_coupling_size_MHz": 0.273, "highest_NQR_line_MHz": 0.212}, "H4": {"Vzz_1e21_V_per_m2": 2.94, "asymmetry": 0.13, "isotope": "2H", "quadrupole_coupling_size_MHz": 0.203, "highest_NQR_line_MHz": 0.159}, "S": {"Vzz_1e21_V_per_m2": -1.28, "asymmetry": 0.4, "isotope": "33S", "quadrupole_coupling_size_MHz": 2.15, "highest_NQR_line_MHz": 1.1}}}, "structure": {"cell": {"a": 20.69, "b": 6.544, "c": 12.846, "beta": 107.26}, "sites": [["Yb", "8f", 0.1475, 0.0786, 0.2892], ["C", "8f", 0.0834, 0.4811, 0.0926], ["C", "8f", 0.1254, 0.3865, 0.9611], ["C", "8f", 0.1316, 0.2306, 0.0364], ["C", "8f", 0.1541, 0.4118, 0.8694], ["C", "8f", 0.1629, 0.027, 0.0469], ["O", "8f", 0.0428, 0.0923, 0.7006], ["O", "8f", 0.0484, 0.162, 0.3322], ["O", "8f", 0.1637, 0.4104, 0.3398], ["O", "8f", 0.17, 0.2552, 0.8262], ["O", "8f", 0.1711, 0.0587, 0.6389], ["O", "8f", 0.1795, 0.0574, 0.4717], ["O", "8f", 0.2383, 0.404, 0.6776], ["N", "8f", 0.0944, 0.458, 0.4992], ["N", "8f", 0.1062, 0.2932, 0.1184], ["H", "8f", 0.0598, 0.4218, 0.6388], ["H", "8f", 0.08, 0.3236, 0.459], ["H", "8f", 0.2204, 0.4492, 0.7355], ["H", "8f", 0.2134, 0.275, 0.6522], ["S", "4e", 0, 0.0315, 0.25]], "relaxed_in": "r²SCAN+rVV10", "starting_structure": "a measured one from the Crystallography Open Database"}, "ground_state": {"method": "r²SCAN+rVV10", "program": "dft", "energy_above_hull_meV_per_atom": 93, "magnetic_order": "ferromagnetic", "kind_of_order_is_decided_in_this_method": false}, "notes_on_the_results": {"notes": ["In 10²¹ V/m², Vzz comes out as −8.05 (asymmetry 0.86) at Yb. That isn't given as a value, since the f shell may be partly filled, and this calculation can't be relied on for which of its orbitals are filled.", "By Löwdin's projections, N1's p orbital along the axis of Vzz holds 1.45 electrons, and the two across it 1.25 each on average; N2's p orbital along the axis of Vzz holds 1.52 electrons, and the two across it 1.20 each on average. These counts move charge from anions to cations, so they compare only between sites with like neighbours, and to about 0.03 electron. In our tests such counts followed large changes of a gradient, but not always those of about 10%.", "Where the asymmetry is near 1, Vzz's sign and axis say little.", "The remaining notes are on the crystal's structure and ground state.", "The magnetic order is undecided, since the lowest states are too close to rank with confidence."]}, "run_times": {"this_property": ["r²SCAN+rVV10 single point with electric field gradients (78 atoms, 60 k-points, spin-polarised): 5.5 min on 16 vCPUs (AMD EPYC).", "r²SCAN+rVV10 single point (78 atoms, 60 k-points, spin-polarised): 6.8 min on 16 vCPUs (AMD EPYC).", "Together these used 3.3 vCPU-hours."]}}